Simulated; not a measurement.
{"material": "amorphous C₆₁H₃₉ at 1.680 g/cm³", "family": "covalent amorphous films", "design": {"base": "C", "second": "H", "second_percent": 39, "third": null, "third_percent": 0, "fourth": null, "fourth_percent": 0, "packing": 66}, "nominal_atomic_percent": {"C": 61.0, "H": 39.0}, "method": "One cell of this glass, which learned potentials quenched from the melt and DFT then relaxed. One cell's values scatter about the glass's. Springs hindered gas molecules from forming while it was hot, and where there is Si they also hinder any O from bonding to C or H. The density is an input. So fast a quench leaves far more dangling bonds than a real film has, and the composition may really crystallise or unmix. VASP then calculated the cells in r²SCAN+rVV10 at one k-point, without spin. A cell counts as relaxed if no force is over 0.15 eV/Å. A learned potential proposes how the ions follow a strain or a field, and directions in which it slides are pinned. That can leave one cell's modulus a fifth too high. The moduli are Voigt's averages, an upper bound. Neighbours are counted within 0.4 Å of the sum of their covalent radii but not across four-membered rings, and their means are over the atoms other than hydrogen. The mean bond length averages each kind of bond's median, and leaves out bonds to hydrogen. The formation energy is from the elements' crystals and molecules, whose runs had their own cutoff and k-meshes, with no correction. The electrons' responses are plain r²SCAN's. The spectrum is of independent electrons on a finer mesh, with the empty bands raised by HSE06's shift. The index is at 633 nm, from ε∞ in a finite field, with that spectrum's dispersion. A defect's absorption can pull a cell's index below √ε∞.", "check_against_measurements": {"summary": "Against measurements on deposited films, at their measured densities, this method's mean error, and its root-mean-square error in a change, were: Young's modulus 15% high and 31% (9 cases, and 4 with no value); index 31% high and 76% (10 cases, and 7 with no value); dielectric constant κ 4% low and 23% (13 cases, and 1 with no value). Over amorphous materials of all sorts, they were 1% high and 2% for 50 bond lengths, and 1% high and 13% for 53 coordination numbers. The index did no better than predicting no change. No formation energy or thermal conductivity was compared.", "properties": {"Young's modulus": {"bar": "missed, with an error in a change of 31%, against a bar of 22% and 143% for predicting no change", "least_change_taken_as_resolved": "37%"}, "dielectric constant κ": {"bar": "missed, with an error in a change of 23%, against a bar of 15% and 40% for predicting no change", "least_change_taken_as_resolved": "27%"}, "mean bond length": {"bar": "missed, with an error in a change of 2.7% among films, against a bar of 2% and 22% for predicting no change", "least_change_taken_as_resolved": "4%"}, "mean coordination number": {"bar": "missed, with an error in a change of 13% (15% among films), against a bar of 10% and 69% for predicting no change", "least_change_taken_as_resolved": "17%"}}, "failed": {"refractive index": "an error in a change of 76%, against a bar of 3.5% and 18% for predicting no change"}}, "atoms_in_the_cell": {"C": 84, "H": 54}, "density_g_per_cm3": 1.68, "youngs_modulus_gpa": 86.873, "mean_coordination": 3.286, "mean_bond_length_angstrom": 1.461, "formation_energy_ev_per_atom": 0.179, "pressure_gpa": 2.468, "bulk_modulus_gpa": 66.363, "shear_modulus_gpa": 33.887, "hse06_gap_between_levels_at_gamma_ev": 1.07, "failures": ["It gave no response to a field. The electrons didn't reach self-consistency."], "structure_from_the_learned_potential": {"cubic_cell_side_angstrom": 10.167, "positions_angstrom": {"C": [[6.342, 0.588, 5.007], [6.387, 9.285, 4.612], [3.415, 8.769, 1.424], [4.798, 0.356, 8.06], [3.54, 8.46, 2.815], [0.666, 7.846, 2.442], [9.796, 8.459, 1.695], [1.122, 4.325, 9.316], [4.126, 1.616, 8.157], [3.081, 0.065, 1.038], [1.545, 4.945, 0.32], [4.008, 2.403, 7.046], [8.323, 8.196, 5.727], [3.225, 5.053, 4.172], [10.111, 3.393, 5.079], [1.647, 9.815, 9.103], [9.683, 0.392, 3.101], [4.727, 8.095, 3.427], [0.882, 6.119, 0.742], [4.167, 9.935, 5.032], [9.468, 2.247, 4.727], [5.836, 7.406, 2.871], [5.706, 9.797, 8.791], [7.831, 1.969, 2.816], [7.898, 5.843, 6.483], [8.196, 8.326, 9.917], [7.892, 9.953, 1.603], [8.47, 4.18, 2.316], [7.916, 3.066, 1.791], [5.153, 4.6, 5.576], [1.207, 6.692, 1.971], [6.534, 0.152, 3.601], [9.368, 7.831, 0.52], [3.668, 2.262, 9.424], [2.86, 9.926, 4.676], [6.295, 10.058, 10.024], [9.183, 7.248, 7.909], [3.819, 6.625, 5.921], [9.151, 9.666, 2.12], [0.679, 4.807, 6.959], [4.968, 0.864, 5.328], [1.773, 5.323, 6.22], [5.788, 4.824, 9.552], [8.562, 9.556, 7.706], [1.262, 2.813, 9.054], [2.363, 1.522, 3.187], [7.227, 2.951, 9.379], [2.188, 1.029, 4.419], [5.006, 6.094, 9.424], [2.084, 4.502, 5.0], [8.633, 8.385, 8.485], [10.051, 6.739, 10.139], [4.966, 8.693, 4.803], [6.271, 3.874, 8.696], [2.738, 4.565, 1.132], [6.608, 5.546, 1.549], [6.918, 3.2, 0.711], [9.14, 1.577, 3.475], [5.19, 3.237, 5.076], [4.858, 6.898, 0.555], [1.899, 0.545, 0.138], [8.541, 9.449, 6.355], [4.77, 7.747, 6.072], [7.077, 7.288, 3.645], [7.766, 5.406, 2.34], [8.035, 6.351, 3.298], [10.099, 3.764, 6.444], [3.393, 1.038, 2.219], [2.577, 6.463, 6.515], [0.437, 5.169, 8.376], [2.237, 2.021, 9.943], [4.664, 2.193, 5.779], [8.911, 6.986, 6.439], [9.903, 6.329, 8.766], [7.182, 0.649, 2.555], [7.399, 8.219, 4.687], [5.729, 6.68, 1.638], [0.787, 4.282, 4.231], [7.426, 9.459, 0.384], [4.235, 5.467, 5.149], [2.468, 8.855, 3.768], [3.98, 7.987, 0.442], [1.193, 8.444, 3.657], [6.364, 4.565, 0.641]], "H": [[1.944, 6.218, 2.574], [8.52, 0.147, 5.731], [3.999, 5.9, 9.034], [4.652, 10.093, 7.092], [9.43, 3.234, 7.111], [8.26, 3.276, 9.182], [3.607, 4.291, 3.503], [5.898, 0.691, 0.464], [3.739, 8.266, 9.589], [1.473, 2.618, 8.002], [2.936, 5.931, 3.618], [1.387, 8.805, 9.418], [3.577, 3.39, 7.19], [0.442, 0.137, 3.557], [0.982, 0.575, 0.736], [0.819, 0.027, 8.506], [4.404, 2.074, 0.033], [4.202, 0.582, 2.784], [8.96, 6.327, 3.853], [5.459, 6.754, 8.671], [1.763, 2.368, 2.885], [2.405, 3.512, 5.341], [0.956, 3.879, 3.24], [7.478, 7.485, 9.93], [0.322, 5.259, 4.088], [3.831, 1.939, 1.788], [9.054, 1.757, 5.606], [5.752, 7.335, 6.304], [6.077, 8.918, 8.273], [7.105, 1.167, 5.5], [7.0, 6.221, 6.964], [0.506, 8.713, 4.45], [6.069, 2.543, 0.967], [3.217, 5.474, 1.481], [6.062, 3.765, 7.653], [2.187, 2.506, 0.741], [9.824, 6.658, 5.932], [4.455, 8.373, 6.902], [8.496, 0.353, 8.199], [2.212, 7.194, 7.235], [3.931, 0.218, 0.374], [9.179, 4.057, 3.105], [5.548, 3.036, 4.073], [1.519, 1.496, 5.129], [7.635, 5.46, 5.502], [2.514, 9.756, 8.446], [3.49, 4.029, 0.582], [7.143, 1.912, 9.067], [0.249, 2.42, 9.226], [3.723, 3.327, 9.219], [7.251, 2.438, 3.613], [5.705, 4.863, 6.459], [8.253, 5.025, 7.094], [2.494, 3.977, 2.01]]}}, "structure_relaxed_by_dft": {"cubic_cell_side_angstrom": 10.167, "positions_angstrom": {"C": [[6.332, 0.443, 5.262], [6.345, 9.192, 4.735], [3.474, 8.819, 1.451], [4.804, 0.442, 7.587], [3.549, 8.464, 2.871], [0.626, 7.985, 2.428], [9.721, 8.551, 1.681], [1.096, 4.328, 9.416], [4.185, 1.753, 8.063], [3.164, 0.115, 1.083], [1.536, 4.996, 0.381], [4.213, 2.667, 7.08], [8.397, 8.189, 5.668], [3.106, 4.848, 4.241], [10.059, 3.184, 5.264], [1.646, 9.823, 9.222], [9.601, 0.555, 2.925], [4.707, 8.076, 3.501], [0.883, 6.207, 0.764], [4.131, 9.845, 5.239], [9.025, 2.416, 4.652], [5.837, 7.39, 2.921], [5.935, 9.955, 8.373], [7.575, 1.903, 2.836], [8.06, 5.822, 6.386], [8.207, 8.423, 9.849], [7.66, 9.935, 1.583], [8.405, 4.091, 2.304], [7.797, 2.984, 1.792], [5.246, 4.498, 5.263], [1.22, 6.841, 1.963], [6.378, 0.13, 3.78], [9.328, 7.898, 0.514], [3.704, 2.246, 9.398], [2.918, 9.96, 4.714], [6.28, 10.133, 9.679], [9.217, 7.267, 7.891], [3.82, 6.447, 5.933], [9.027, 9.762, 2.092], [0.658, 4.683, 7.063], [4.993, 0.707, 5.94], [1.746, 5.151, 6.335], [5.751, 4.853, 9.552], [8.751, 9.594, 7.594], [1.257, 2.814, 9.158], [2.429, 1.539, 3.188], [7.307, 3.067, 9.336], [2.212, 1.047, 4.415], [4.946, 6.111, 9.454], [2.057, 4.278, 5.139], [8.691, 8.429, 8.416], [10.016, 6.778, 10.161], [4.925, 8.594, 4.93], [6.365, 4.039, 8.658], [2.711, 4.591, 1.212], [6.505, 5.461, 1.599], [6.859, 3.154, 0.655], [8.882, 1.634, 3.511], [5.161, 3.07, 4.88], [4.867, 6.924, 0.586], [1.948, 0.572, 0.229], [8.725, 9.471, 6.247], [4.795, 7.563, 6.115], [7.061, 7.248, 3.645], [7.719, 5.334, 2.347], [8.042, 6.31, 3.242], [10.059, 3.565, 6.577], [3.5, 1.082, 2.26], [2.611, 6.288, 6.583], [0.376, 5.137, 8.449], [2.286, 2.029, 9.982], [4.742, 2.205, 5.835], [9.036, 7.001, 6.392], [9.859, 6.318, 8.798], [6.932, 0.569, 2.625], [7.391, 8.157, 4.711], [5.688, 6.649, 1.668], [0.785, 4.008, 4.4], [7.377, 9.551, 0.28], [4.21, 5.323, 5.082], [2.473, 8.906, 3.772], [4.038, 8.07, 0.47], [1.164, 8.625, 3.616], [6.258, 4.51, 0.67]], "H": [[2.01, 6.441, 2.564], [8.867, 0.163, 5.606], [3.917, 5.893, 9.128], [4.01, 9.847, 7.602], [9.358, 3.097, 7.264], [8.337, 3.452, 9.258], [3.461, 4.081, 3.556], [5.754, 0.724, 0.078], [3.917, 8.434, 9.617], [1.415, 2.618, 8.093], [2.701, 5.691, 3.692], [1.453, 8.798, 9.546], [3.872, 3.685, 7.226], [0.46, 0.416, 3.197], [1.051, 0.623, 0.862], [0.764, 0.007, 8.683], [4.439, 2.01, 10.165], [4.305, 0.627, 2.832], [9.014, 6.333, 3.718], [5.35, 6.767, 8.668], [1.79, 2.325, 2.815], [2.43, 3.321, 5.527], [0.938, 3.569, 3.419], [7.454, 7.604, 9.842], [0.283, 4.974, 4.214], [3.943, 1.99, 1.828], [8.047, 2.708, 5.054], [5.786, 7.121, 6.252], [6.439, 9.177, 7.806], [7.183, 0.928, 5.713], [7.132, 6.164, 6.843], [0.467, 9.01, 4.355], [6.035, 2.437, 0.787], [3.205, 5.475, 1.607], [6.326, 4.127, 7.586], [2.323, 2.531, 0.773], [9.988, 6.714, 5.925], [4.558, 8.118, 7.024], [8.835, 0.399, 8.078], [2.298, 7.033, 7.317], [3.992, 0.269, 0.391], [9.135, 3.967, 3.078], [5.4, 2.724, 3.883], [1.426, 1.431, 5.06], [7.86, 5.461, 5.377], [2.465, 9.802, 8.499], [3.473, 4.065, 0.653], [7.285, 2.055, 8.926], [0.258, 2.401, 9.383], [3.778, 3.329, 9.28], [6.956, 2.416, 3.57], [6.027, 4.766, 5.958], [8.413, 4.998, 6.993], [2.429, 3.976, 2.061]]}}, "run_times": ["melt and quenches on learned NEPs in LAMMPS, and an anneal on PET-MAD-S 1.6, 6 runs (138 to 139 atoms): 6,391 to 13,255 s each on 4 vCPUs (AMD EPYC).", "r²SCAN+rVV10 relaxation in VASP, 6 runs (138 to 139 atoms): 480 to 1,241 s each on 16 vCPUs (AMD EPYC, Intel Xeon).", "a step, with no result, 4 runs: 82 to 4,862 s each on 16 vCPUs (AMD EPYC).", "r²SCAN+rVV10 elastic constants in VASP, 6 runs (138 to 139 atoms): 780 to 1,807 s each on 16 vCPUs (AMD EPYC).", "HSE06 levels in VASP, 4 runs (138 to 139 atoms): 71 to 538 s each on 16 vCPUs (AMD EPYC, Intel Xeon).", "r²SCAN optical spectrum in VASP, 4 runs (138 to 139 atoms): 396 to 548 s each on 16 vCPUs (AMD EPYC)."]}